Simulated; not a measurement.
{"material": "amorphous SiO₂/largely crystalline HfO₂ with an oxide layer of 50% Lu and 50% Y", "family": "dipole layers between amorphous silica and largely crystalline hafnia", "design": {"dopant": "Lu", "codopant": "Y", "share": 50}, "added_cations_1e14_per_cm2": {"Lu": 3.63, "Y": 3.63}, "method": "Learned potentials made this structure. NEP89 quenched the two films, and PET-MAD relaxed them, and then, with every mass set to 25 u, melted the middle of the stack at 5000 K, held it at 3200 K for 4.5 ps, cooled it to 1400 K in 9 ps and then to 100 K, and relaxed it. r²SCAN at 500 eV (PAW, Γ point, dipole correction) then relaxed it for up to 12 steps, towards 0.12 eV/Å. Atoms tagged 0 stayed where the potentials put them, and those tagged 2 moved as one body. The undoped stacks' and crystalline oxides' values were calculated beforehand in the DFT code, with the same PAW files. A threshold shift is the vacuum step of a blank, which is the same stack with a layer of HfO₂, less this stack's.", "check_against_measurements": "This method missed its check: for six elements, differences between mean shifts were 0.32 V off, where 0.25 was allowed and predicting no change gives 0.44. That supports a large change's direction, and not its size. The other quantities are unchecked. No measured shift was compared for Lu. Measured with Y alone, in other stacks: −0.14 V for 0.1 nm of its oxide, and −0.22 V for 0.7 nm (Zheng et al., IEEE Transactions on Electron Devices, 2022).", "limits": "There is no silicon channel, gate metal or fixed charge, and the layer was put at the interface by hand. The potentials have no explicit long-range electrostatics. PET-MAD's energies favour large dipoles more than r²SCAN's do, so it probably exaggerates differences between layers. The slab's free faces can set its gap. The melt's height is fixed by an assumed volume for each oxide, which the added thickness mostly repeats.", "note": "This is one small glass. Its step scatters from glass to glass by 0.6 to 1.2 V, depending on the layer, so only the mean of many is a prediction. A state's shares are as the DFT code divides it among the atoms, and another division would give other shares.", "zero_of_the_shifts": "The blank only adds HfO₂ to HfO₂, which should shift nothing, yet its vacuum step lies 0.26 ± 0.05 V from that of the stack with no layer, for an unknown cause. So the zero of these shifts is unsure by about that much, and those from the blank were mostly more negative than the measured ones.", "threshold_shift_of_all_cells_V": {"mean": -0.373, "standard_error": 0.077, "cells": 128, "mean_from_the_stack_with_no_layer": -0.108}, "r2SCAN": {"vacuum_step_hafnia_less_silica_eV": -1.5, "slab_gap_eV": 4.24, "highest_filled_state_shares": {"O": 0.84, "Si": 0.03, "Hf": 0.0, "Y": 0.0, "Lu": 0.13}, "lowest_empty_state_shares": {"O": 0.41, "Si": 0.0, "Hf": 0.55, "Y": 0.04, "Lu": 0.0}, "threshold_shift_V": -0.16, "largest_force_left_eV_per_angstrom": 0.08, "dopants": {"Lu": {"effective_coordination_number": 4.83, "oxygen_bond_angstrom": 2.161, "share_of_its_oxygens_on_Si": 0.4, "share_of_its_oxygens_on_Hf": 0.47}, "Y": {"effective_coordination_number": 4.93, "oxygen_bond_angstrom": 2.235, "share_of_its_oxygens_on_Si": 0.53, "share_of_its_oxygens_on_Hf": 0.42}}, "Si_O_Si_bridges": 42, "oxygens_on_one_Si": 12, "O_O_bonds": 0}, "structure_from_the_learned_potentials": {"cell_angstrom": [10.5, 10.5, 29.0], "elements": "O O O O O O Si O O O O Si O Si O O O O O O Si Si O O O Si O O Si Si O O Si O O O Si Si O O O Si O Si O Si O O O O O Si Si Si O O Si Si O Si O Si O Si O O O Si O O O Si O Hf Hf O O Hf O Hf Hf O O Hf O O Hf O O O O O Hf Hf Hf O O O O O O Hf O Hf O O O Hf O Hf O Hf Hf Hf O O Hf O O O O O O Hf O O O O O O O O Hf O O O Hf Hf O O Hf Hf O O Y Lu O O Lu O Lu O O O O Y O Y O O Y O Lu O", "tags": "01110010100100101010101110010100001011001011010001100111001001001101110112221122112222222111111122212222122211122111112121111222112112212122211111111111111111111111", "positions_angstrom": [[5.513, 0.102, 5.538], [8.958, 8.909, 10.931], [7.206, 4.882, 13.746], [5.324, 0.291, 12.364], [1.048, 9.253, 6.302], [4.401, 6.578, 8.427], [4.375, 3.503, 9.707], [0.268, 1.223, 5.497], [2.302, 9.244, 16.153], [9.171, 1.807, 7.483], [7.974, 6.078, 5.369], [5.846, 1.25, 11.152], [6.774, 4.021, 6.348], [9.333, 6.546, 8.111], [9.844, 0.695, 15.466], [2.059, 8.61, 8.616], [6.538, 7.394, 10.258], [5.366, 3.629, 8.429], [9.117, 6.653, 9.723], [2.837, 3.448, 8.989], [5.157, 7.706, 9.39], [8.251, 4.642, 6.148], [4.547, 4.598, 10.903], [6.657, 0.682, 14.722], [9.764, 0.555, 9.794], [6.03, 10.327, 8.553], [4.247, 4.987, 6.385], [6.444, 0.228, 10.034], [10.263, 1.562, 8.636], [2.295, 8.296, 10.188], [8.074, 7.434, 7.556], [4.642, 2.486, 6.13], [9.298, 1.867, 5.863], [9.106, 3.44, 5.426], [10.356, 0.267, 12.363], [2.879, 0.58, 6.037], [3.723, 8.842, 15.327], [8.476, 5.739, 13.221], [4.71, 0.629, 8.012], [7.489, 8.835, 5.442], [8.024, 6.953, 12.256], [4.408, 0.924, 6.422], [1.952, 6.968, 10.966], [0.981, 1.483, 12.585], [7.22, 0.104, 7.499], [0.481, 4.44, 12.561], [5.75, 8.758, 8.315], [9.016, 5.047, 7.537], [2.831, 7.26, 6.481], [1.739, 1.847, 11.184], [1.22, 9.406, 10.806], [1.318, 0.357, 6.418], [1.547, 7.996, 7.208], [1.637, 3.151, 10.124], [0.266, 2.889, 13.122], [1.428, 4.349, 11.23], [7.268, 7.373, 6.123], [4.265, 6.544, 6.805], [3.069, 7.886, 14.175], [5.257, 3.793, 6.816], [1.049, 0.831, 7.955], [5.266, 0.727, 13.938], [5.643, 7.14, 6.162], [7.098, 10.354, 5.887], [4.584, 2.057, 10.461], [3.986, 8.371, 10.347], [0.276, 7.023, 7.491], [10.193, 9.966, 10.902], [9.489, 4.914, 12.256], [0.262, 2.951, 9.303], [8.124, 0.929, 5.225], [8.126, 7.495, 10.732], [7.886, 10.207, 17.791], [0.45, 1.909, 23.344], [0.451, 7.164, 23.342], [5.703, 3.062, 23.766], [2.14, 3.627, 16.255], [5.716, 3.446, 18.39], [9.204, 8.313, 23.767], [9.201, 9.749, 22.238], [0.377, 0.872, 19.629], [9.24, 7.39, 19.799], [2.195, 8.311, 23.768], [7.45, 7.165, 23.347], [7.45, 0.659, 21.758], [3.95, 0.659, 21.756], [2.201, 4.498, 22.246], [5.701, 8.313, 23.775], [9.201, 5.871, 23.716], [5.662, 4.67, 20.108], [5.74, 1.96, 19.836], [0.347, 9.997, 18.151], [5.39, 8.601, 18.363], [2.16, 9.059, 18.208], [7.523, 0.763, 19.592], [2.175, 2.06, 19.798], [7.454, 3.386, 21.951], [3.95, 5.911, 21.76], [0.454, 5.902, 21.763], [4.222, 10.229, 14.666], [0.452, 3.376, 21.953], [3.95, 7.162, 23.347], [5.698, 0.621, 23.712], [2.199, 9.746, 22.237], [4.728, 2.288, 13.938], [0.45, 8.626, 21.944], [2.203, 5.869, 23.717], [5.702, 4.502, 22.241], [9.096, 6.315, 17.38], [3.971, 0.97, 19.619], [7.247, 7.781, 18.095], [5.7, 9.75, 22.243], [9.204, 4.5, 22.244], [7.518, 6.287, 19.569], [5.7, 7.177, 19.861], [9.21, 4.792, 20.066], [2.234, 3.504, 18.325], [5.807, 9.936, 19.966], [2.198, 3.058, 23.774], [9.21, 2.075, 19.852], [3.951, 3.384, 21.956], [9.054, 3.485, 16.235], [0.942, 7.396, 18.252], [4.061, 5.957, 19.697], [0.501, 4.736, 18.113], [9.199, 0.619, 23.711], [3.951, 8.633, 21.958], [0.45, 0.652, 21.759], [7.383, 4.756, 18.233], [9.173, 10.04, 20.112], [7.449, 5.912, 21.763], [3.974, 2.324, 17.99], [9.213, 8.547, 17.99], [9.201, 3.061, 23.771], [5.699, 5.871, 23.715], [2.162, 9.998, 20.07], [7.451, 1.915, 23.34], [0.302, 6.068, 19.64], [7.45, 8.633, 21.956], [2.199, 0.616, 23.709], [3.95, 1.911, 23.342], [9.215, 3.492, 18.392], [2.182, 4.984, 20.049], [10.059, 8.379, 16.095], [0.457, 2.507, 15.516], [4.104, 3.652, 15.429], [7.478, 2.233, 18.05], [4.278, 4.976, 13.879], [5.674, 3.869, 12.628], [3.968, 4.799, 18.075], [7.932, 1.167, 16.194], [4.822, 8.266, 16.374], [3.956, 10.136, 18.141], [3.541, 7.65, 18.77], [5.966, 3.78, 16.337], [3.014, 6.263, 12.708], [9.157, 6.133, 14.636], [0.587, 9.678, 14.716], [1.232, 5.314, 13.685], [1.678, 1.044, 13.967], [0.277, 6.31, 16.177], [6.83, 2.368, 11.707], [7.653, 5.134, 16.033], [0.414, 2.243, 17.919]]}, "structure_after_r2SCAN": {"cell_angstrom": [10.5, 10.5, 29.0], "elements": "O O O O O O Si O O O O Si O Si O O O O O O Si Si O O O Si O O Si Si O O Si O O O Si Si O O O Si O Si O Si O O O O O Si Si Si O O Si Si O Si O Si O Si O O O Si O O O Si O Hf Hf O O Hf O Hf Hf O O Hf O O Hf O O O O O Hf Hf Hf O O O O O O Hf O Hf O O O Hf O Hf O Hf Hf Hf O O Hf O O O O O O Hf O O O O O O O O Hf O O O Hf Hf O O Hf Hf O O Y Lu O O Lu O Lu O O O O Y O Y O O Y O Lu O", "tags": "01110010100100101010101110010100001011001011010001100111001001001101110112221122112222222111111122212222122211122111112121111222112112212122211111111111111111111111", "positions_angstrom": [[5.513, 0.102, 5.538], [8.886, 8.91, 10.842], [7.132, 4.797, 13.49], [5.16, 0.145, 12.197], [1.048, 9.253, 6.302], [4.401, 6.578, 8.427], [4.364, 3.538, 9.684], [0.268, 1.223, 5.497], [2.206, 8.793, 15.76], [9.171, 1.807, 7.483], [7.974, 6.078, 5.369], [5.869, 1.17, 11.163], [6.774, 4.021, 6.348], [9.333, 6.546, 8.111], [9.723, 0.48, 15.2], [2.059, 8.61, 8.616], [6.514, 7.355, 10.243], [5.366, 3.629, 8.429], [9.106, 6.626, 9.711], [2.837, 3.448, 8.989], [5.138, 7.706, 9.388], [8.251, 4.642, 6.148], [4.483, 4.677, 10.843], [6.492, 0.401, 14.514], [9.74, 0.53, 9.742], [6.03, 10.327, 8.553], [4.247, 4.987, 6.385], [6.484, 0.233, 10.006], [10.263, 1.562, 8.636], [2.261, 8.242, 10.169], [8.074, 7.434, 7.556], [4.642, 2.486, 6.13], [9.298, 1.867, 5.863], [9.106, 3.44, 5.426], [10.286, 0.246, 12.263], [2.879, 0.58, 6.037], [3.682, 8.582, 14.961], [8.447, 5.606, 13.028], [4.71, 0.629, 8.012], [7.489, 8.835, 5.442], [8.086, 6.941, 12.205], [4.408, 0.924, 6.422], [1.864, 6.853, 10.778], [0.966, 1.402, 12.478], [7.22, 0.104, 7.499], [0.445, 4.378, 12.482], [5.75, 8.758, 8.315], [9.016, 5.047, 7.537], [2.831, 7.26, 6.481], [1.751, 1.77, 11.094], [1.159, 9.32, 10.812], [1.318, 0.357, 6.418], [1.547, 7.996, 7.208], [1.643, 3.107, 10.091], [0.269, 2.817, 13.01], [1.485, 4.286, 11.216], [7.268, 7.373, 6.123], [4.265, 6.544, 6.805], [3.208, 7.693, 13.708], [5.257, 3.793, 6.816], [1.049, 0.831, 7.955], [5.088, 0.553, 13.776], [5.643, 7.14, 6.162], [7.098, 10.354, 5.887], [4.685, 2.171, 10.537], [3.948, 8.317, 10.352], [0.276, 7.023, 7.491], [10.144, 9.925, 10.83], [9.46, 4.792, 12.051], [0.25, 2.953, 9.299], [8.124, 0.929, 5.225], [8.1, 7.478, 10.683], [7.788, 9.982, 17.429], [0.416, 1.7, 22.954], [0.417, 6.955, 22.952], [5.669, 2.853, 23.375], [2.014, 3.553, 15.986], [5.697, 3.207, 18.069], [9.17, 8.105, 23.376], [9.168, 9.54, 21.848], [0.35, 0.627, 19.249], [9.2, 7.231, 19.449], [2.162, 8.103, 23.378], [7.416, 6.956, 22.957], [7.416, 0.451, 21.367], [3.916, 0.451, 21.365], [2.167, 4.289, 21.855], [5.667, 8.104, 23.384], [9.167, 5.662, 23.325], [5.602, 4.449, 19.741], [5.677, 1.729, 19.488], [0.328, 9.756, 17.758], [5.385, 8.392, 17.947], [2.148, 8.816, 17.819], [7.479, 0.527, 19.234], [2.146, 1.841, 19.461], [7.42, 3.177, 21.56], [3.917, 5.702, 21.37], [0.42, 5.694, 21.372], [4.021, 10.089, 14.492], [0.418, 3.168, 21.563], [3.916, 6.953, 22.956], [5.664, 0.413, 23.322], [2.166, 9.538, 21.847], [4.591, 2.116, 13.796], [0.417, 8.418, 21.554], [2.169, 5.66, 23.326], [5.668, 4.293, 21.851], [9.163, 6.066, 17.195], [3.921, 0.735, 19.226], [7.21, 7.499, 17.618], [5.666, 9.541, 21.852], [9.17, 4.291, 21.854], [7.518, 6.095, 19.186], [5.7, 6.966, 19.449], [9.152, 4.593, 19.719], [2.189, 3.316, 18.039], [5.759, 9.713, 19.578], [2.165, 2.85, 23.383], [9.194, 1.848, 19.523], [3.917, 3.176, 21.566], [8.992, 3.248, 15.953], [0.985, 7.143, 17.893], [4.049, 5.758, 19.304], [0.445, 4.465, 17.813], [9.166, 0.41, 23.32], [3.918, 8.424, 21.567], [0.416, 0.444, 21.368], [7.348, 4.525, 17.917], [9.142, 9.826, 19.719], [7.416, 5.703, 21.372], [3.92, 2.128, 17.622], [9.149, 8.337, 17.603], [9.167, 2.852, 23.38], [5.665, 5.662, 23.325], [2.139, 9.777, 19.679], [7.417, 1.707, 22.95], [0.229, 5.878, 19.246], [7.416, 8.425, 21.566], [2.165, 0.408, 23.319], [3.916, 1.703, 22.951], [9.176, 3.269, 18.097], [2.17, 4.781, 19.659], [9.972, 8.124, 15.748], [0.404, 2.276, 15.335], [4.03, 3.512, 15.31], [7.442, 2.014, 17.771], [4.213, 4.799, 13.739], [5.58, 3.705, 12.518], [3.971, 4.596, 17.663], [7.819, 1.04, 15.863], [4.796, 8.012, 15.993], [3.916, 9.93, 17.712], [3.552, 7.453, 18.393], [6.013, 3.474, 16.017], [3.045, 6.026, 12.396], [9.14, 5.871, 14.456], [0.458, 9.49, 14.435], [1.166, 5.296, 13.581], [1.632, 0.905, 13.847], [0.34, 6.064, 15.859], [6.892, 2.159, 11.858], [7.624, 4.938, 15.779], [0.398, 1.998, 17.604]]}, "run_times": ["melt and quench of 2 cells with the learned potential PET-MAD, 64 runs (164 atoms): 2,047 to 5,212 s each on 4 vCPUs (AMD EPYC, Intel Xeon).", "r²SCAN relaxation, 128 runs (164 atoms): 135 to 1,045 s each on 16 vCPUs (AMD EPYC, Intel Xeon).", "HSE06 single point, 4 runs (164 atoms): 810 to 1,024 s each on 16 vCPUs (Intel Xeon)."]}